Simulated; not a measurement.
{"formula": "ZnAl", "space_group": "R-3m", "property": "electric field gradients and quadrupole couplings", "method": {"name": "r²SCAN", "program": "dft", "known_error": "In our tests on 74 crystals, 83 quadrupole couplings of various elements lay typically 10% from the measured ones, and within 25% four times in five, though small ones can be far off."}, "notes": ["The gradients are for atoms at rest. Vzz is the tensor's principal value of largest size. A coupling is the size of eQVzz/h, for the isotope's tabulated quadrupole moment Q (Stone, IAEA, INDC(NDS)-0833, 2021)."], "caution": "Some of these results are doubtful; see the notes after them.", "values": {"sites": {"Zn": {"Vzz_1e21_V_per_m2": -2.23, "asymmetry": 0.0, "isotope": "67Zn", "quadrupole_coupling_size_MHz": 6.58, "highest_NQR_line_MHz": 1.97}, "Al": {"Vzz_1e21_V_per_m2": 0.27, "asymmetry": 0.0, "Vzz_axis": "along c", "isotope": "27Al", "quadrupole_coupling_size_MHz": 0.951, "highest_NQR_line_MHz": 0.285}}}, "structure": {"cell": {"a": 2.821, "c": 13.287}, "sites": [["Zn", "3a", 0, 0, 0], ["Al", "3b", 0, 0, 0.5]], "relaxed_in": "r²SCAN", "starting_structure": "a calculated one from the Alexandria database"}, "ground_state": {"method": "r²SCAN", "program": "dft", "energy_above_hull_meV_per_atom": 30, "magnetic_order": "none"}, "notes_on_the_results": {"notes": ["At Al, a coarser mesh of k-points changes the gradient by 7%.", "By Löwdin's projections, Al's p orbital along the axis of Vzz holds 1.08 electrons, and the two across it 0.78 each on average. These counts move charge from anions to cations, so they compare only between sites with like neighbours, and to about 0.03 electron. In our tests such counts followed large changes of a gradient, but not always those of about 10%.", "At Zn, a coarser mesh of k-points may change the gradient by up to a quarter, or by 0.04 × 10²¹ V/m² where it is small.", "The remaining notes are on the crystal's structure and ground state.", "Another structure of this formula, one from Alexandria in space group R-3m too but with its atoms arranged differently, lies 6 meV per atom below the crystal."]}, "run_times": {"this_property": ["r²SCAN single point with electric field gradients (2 atoms, 35,721 k-points): 12 s on 16 vCPUs (Intel Xeon).", "r²SCAN single point with electric field gradients (2 atoms, 13,500 k-points): 14 s on 4 vCPUs (Intel Xeon).", "r²SCAN single point (2 atoms, 6,912 k-points): 14 s on 4 vCPUs (Intel Xeon).", "Together these used 5.1 vCPU-minutes."]}}